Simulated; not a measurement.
{"formula": "BaIr2Zn", "space_group": "R-3m", "property": "orbital make-up of the electronic states", "method": {"name": "r²SCAN, with Löwdin's projections of the states", "program": "our DFT code", "known_error": "In our tests on 61 crystals, our DFT code and VASP agreed within 0.05 eV on a centre and 1 point on a share nine times in ten, but another choice of orbitals often changes a share by 10 to 60% of itself, and typically moves a centre by 0.1 eV, or by 0.3 for an early metal's d and 0.7 for a metal's p."}, "notes": ["Our DFT code projects the states on free atoms' orbitals, made orthogonal by Löwdin's method, and our own script averages over energy, so counts and shares are approximate.", "A shell's centre is the mean energy of the middle 80% of its filled states, over all its element's atoms, and its marks are the means around their 10% and 90% points. Its count includes its share of the bonds, so a formally empty shell has one too.", "In our tests against measurement (in arXiv:1505.05245 and arXiv:2007.11150), r²SCAN put the d states of Zn and Cd 1.6 to 3.2 eV too high.", "Energies are from the Fermi level, and states are counted down to −12 eV, or −17 for Ba 5p and Zn 3d. A shell may have gaps between its marks, so its centre is a mean and needn't be a level. Weight in a distant band can pull a mark far out, and the centre too.", "Densities of states are of both spins, and are converged to about 5%, except beside narrow peaks and in dips. Those at the Fermi level are averaged over about 0.1 eV, so beside a steep edge they take in its tail.", "The rest of the states lies in shells that aren't named, such as most elements' outer s, or in no orbital, as between the atoms. Most metals' empty p shells aren't projected on, so their neighbours' counts and shares take in part of that weight.", "The empty d shell of Ba is projected on for the shares, and not for the counts.", "The d shell of Ba is wide enough to take in part of the neighbours' states, so its weight at the Fermi level can be too high.", "These states are calculated without spin–orbit coupling, which would split Ba 5p and Ir 5d."], "caution": "The crystal's structure or ground state is in some doubt; see the notes after the results.", "values": {"filled_shells": {"Ba 5p": {"electrons_per_atom": 6.0, "centre_eV": -13.77, "lower_mark_eV": -13.9, "upper_mark_eV": -13.6}, "Ir 5d": {"electrons_per_atom": 8.3, "centre_eV": -2.74, "lower_mark_eV": -5.1, "upper_mark_eV": -0.6}, "Zn 3d": {"electrons_per_atom": 9.9, "centre_eV": -7.39, "lower_mark_eV": -7.8, "upper_mark_eV": -6.6}}, "states_at_the_fermi_level_per_eV_per_atom": 0.67, "mean_states_per_eV_per_atom_in_ranges_from_the_fermi_level": {"−1.5 to 0 eV": 0.73, "−0.3 to 0 eV": 0.94, "0 to 0.3 eV": 0.41, "0 to 1.5 eV": 0.59}, "shares_at_the_fermi_level_percent": {"Ir 5d": 87, "Ba 5d": 3, "Zn 3d": 1, "the rest": 9}, "states_at_the_fermi_level_per_eV_per_atom_of_its_element": {"Ba 5d": 0.082, "Ir 5d": 1.16, "Zn 3d": 0.032}}, "structure": {"cell": {"a": 4.447, "c": 16.882}, "sites": [["Ba", "3a", 0, 0, 0], ["Ir", "6c", 0, 0, 0.1753], ["Zn", "3b", 0, 0, 0.5]], "relaxed_in": "r²SCAN", "starting_structure": "a calculated one from the Alexandria database"}, "ground_state": {"method": "r²SCAN", "program": "our DFT code", "energy_above_hull_meV_per_atom": 37, "magnetic_order": "none"}, "notes_on_the_results": {"notes": ["Within 1.5 eV of the Fermi level the density of states, per eV and atom and averaged over about 0.1 eV, is highest (1.13) at −0.20 eV. It stays above half of that from −0.47 to +0.03 eV. Within 1.5 eV of the Fermi level it is lowest (0.27) at +0.30 eV.", "The remaining notes are on the crystal's structure and ground state.", "Another structure of this formula, one from Alexandria in space group R3m, lies 9 meV per atom below the crystal."]}, "run_times": {"this_property": ["Our DFT code, r²SCAN single point with density of states, 2 runs (4 atoms, 10×10×10 k-mesh, 18×18×18 k-mesh for the density of states): 13 s each on 16 vCPUs (AMD EPYC).", "Of these, the runs added for the analysis of the shells (methods run: r²SCAN) used 3.5 vCPU-minutes.", "Of these, the runs added for the analysis of the Fermi level (methods run: r²SCAN) used 3.5 vCPU-minutes.", "A calculation may also rest on runs that weren't added for it."]}}